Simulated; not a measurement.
{"formula": "Ag4MgO6", "space_group": "R-3m", "property": "phonon spectrum", "method": {"name": "harmonic phonons by finite displacements in r²SCAN", "program": "Our DFT code for the forces and phonopy 4.13 for the interpolation, with our own scripts for the force constants and sums", "known_error": "In our tests of r²SCAN, 11 of 136 crystals with a measured structure had an imaginary mode, and in 7 crystals whose lowest mode was at 20i to 73i cm⁻¹, VASP's lay within 9 cm⁻¹ of it."}, "notes": ["The force constants are from frozen waves at 4 distinct wavevectors, on a superlattice that is at least 11 Å across. The softest waves were calculated again with more k-points.", "The zone's boundary is listed only where a wave doubles the cell.", "The dispersion's lines are in the reciprocal axes of the conventional cell, and run from Γ up to the wave that doubles the primitive cell. A point with * is interpolated, which is least sure for the lowest branches, and can make a real mode imaginary. Without the LO–TO splitting, its longitudinal modes may be too low at ζ = 0, and any interpolated point is less sure.", "A negative frequency is an imaginary one.", "Wavevectors q are in the reciprocal axes of the conventional cell."], "caution": "Some of these results are doubtful; see the notes after them.", "values": {"has_imaginary_modes": true, "most_imaginary_frequency_cm-1": -22, "most_imaginary_at": "Γ", "highest_frequency_cm-1": 584, "optical_frequencies_at_gamma_cm-1": [-22, 101, 101, 126, 126, 133, 187, 187, 204, 256, 256, 281, 281, 369, 369, 374, 398, 398, 401, 442, 448, 507, 521, 525, 525, 532, 532, 574, 574, 584], "frequencies_at_zone_boundary_cm-1": {"q = (1/2, 0, 1/2)": [-19, 28, 56, 78, 99, 117, 117, 126, 138, 154, 170, 194, 251, 253, 293, 330, 354, 370, 382, 394, 434, 440, 449, 454, 460, 467, 515, 531, 556, 562, 574, 580, 584], "q = (0, 1/2, 1)": [-17, 45, 77, 89, 104, 121, 123, 140, 143, 143, 160, 217, 234, 247, 290, 331, 336, 376, 388, 405, 430, 430, 440, 464, 469, 472, 515, 534, 559, 568, 568, 572, 578], "q = (0, 0, 3/2)": [-17, 45, 45, 94, 112, 112, 126, 157, 157, 194, 194, 194, 194, 240, 298, 353, 353, 365, 365, 384, 384, 420, 445, 462, 517, 517, 531, 532, 534, 534, 571, 574, 574]}, "dispersion_cm-1": {"(ζ, 0, 0)": {"ζ = 0": [-22, 0, 0, 0, 101, 101, 126, 126, 133, 187, 187, 204, 256, 256, 281, 281, 369, 369, 374, 398, 398, 401, 442, 448, 507, 521, 525, 525, 532, 532, 574, 574, 584], "ζ = 3/4*": [-18, 51, 67, 84, 107, 113, 116, 131, 139, 173, 185, 209, 230, 230, 308, 333, 341, 368, 381, 394, 408, 419, 441, 458, 494, 501, 520, 532, 543, 557, 569, 576, 579], "ζ = 3/2": [-17, 45, 77, 89, 104, 121, 123, 140, 143, 143, 160, 217, 234, 247, 290, 331, 336, 376, 388, 405, 430, 430, 440, 464, 469, 472, 515, 534, 559, 568, 568, 572, 578]}, "(ζ, ζ, 0)": {"ζ = 0": [-22, 0, 0, 0, 101, 101, 126, 126, 133, 187, 187, 204, 256, 256, 281, 281, 369, 369, 374, 398, 398, 401, 442, 448, 507, 521, 525, 525, 532, 532, 574, 574, 584], "ζ = 1/3*": [-18, 39, 89, 90, 103, 117, 124, 128, 132, 136, 177, 187, 247, 252, 302, 322, 344, 377, 387, 412, 420, 423, 450, 456, 473, 482, 492, 549, 557, 561, 565, 578, 581], "ζ = 1/2": [-17, 45, 77, 89, 104, 121, 123, 140, 143, 143, 160, 217, 234, 247, 290, 331, 336, 376, 388, 405, 430, 430, 440, 464, 469, 472, 515, 534, 559, 568, 568, 572, 578]}, "(0, 0, ζ)": {"ζ = 0": [-22, 0, 0, 0, 101, 101, 126, 126, 133, 187, 187, 204, 256, 256, 281, 281, 369, 369, 374, 398, 398, 401, 442, 448, 507, 521, 525, 525, 532, 532, 574, 574, 584], "ζ = 3/4*": [-19, 36, 36, 68, 109, 109, 130, 135, 135, 187, 187, 216, 226, 226, 316, 316, 336, 376, 376, 389, 389, 414, 443, 457, 517, 517, 520, 525, 538, 538, 573, 573, 578], "ζ = 3/2": [-17, 45, 45, 94, 112, 112, 126, 157, 157, 194, 194, 194, 194, 240, 298, 353, 353, 365, 365, 384, 384, 420, 445, 462, 517, 517, 531, 532, 534, 534, 571, 574, 574]}}, "density_of_states": {"bin_width_cm-1": 40, "percent_of_modes": [1, 5, 11, 9, 6, 4, 4, 4, 5, 9, 8, 7, 6, 7, 11], "percent_imaginary": 3.0}, "mean_frequency_cm-1": null, "zero_point_energy_meV_per_atom": null, "vibrational_entropy_J_per_K_mol_atoms": null, "isochoric_heat_capacity_J_per_K_mol_atoms": null}, "structure": {"cell": {"a": 6.737, "c": 13.396}, "sites": [["Ag", "3a", 0, 0, 0], ["Ag", "9e", 0.5, 0, 0], ["Mg", "3b", 0, 0, 0.5], ["O", "18h", 0.1371, 0.8629, 0.6004]], "relaxed_in": "r²SCAN", "starting_structure": "a calculated one from the Materials Project"}, "ground_state": {"method": "r²SCAN", "program": "our DFT code", "energy_above_hull_meV_per_atom": 88, "magnetic_order": "none"}, "notes_on_the_results": {"notes": ["With so small a gap the electrons are smeared by 0.15 eV, as a metal's are, which can put some of them across it.", "The band gap in r²SCAN is too small for Born charges, so the LO–TO splitting is left out near Γ, and the top of each band of modes may be too low. So may the highest frequency, and any gap between the bands may be too wide or not be real.", "There are imaginary modes at 4 of the 4 wavevectors that were calculated. The lowest calculated mode is 22i cm⁻¹ at Γ. It has 95% of its kinetic energy on Ag, and moves the atoms mostly along c. Ag moves furthest. So the crystal would probably distort at 0 K, unless zero-point motion prevents it. Heat can make such a structure stable, which harmonic phonons can't show.", "The sums over the modes don't count as values, since they need every mode to be real. With every imaginary mode, which is 3.0% of all, taken as a real one of the same size, the sums over the zone give a mean frequency of 320 cm⁻¹, a zero-point energy of 59.5 meV per atom, and at 298 K an entropy of 23.5 and a heat capacity of 19.8 J/(K·mol of atoms).", "The remaining notes are on the crystal's structure and ground state.", "In r²SCAN, a gap as narrow as this crystal's is often half the real one, or less."]}, "run_times": {"this_property": ["Our DFT code, r²SCAN single point (11 atoms, 400 k-points): 17 s on 4 vCPUs (Intel Xeon).", "Our DFT code, r²SCAN single point, 77 runs: from 13 s (11 atoms, 10×10×10 k-mesh) to 4.1 min (22 atoms, 500 k-points) on 16 vCPUs, summing to 2.2 h.", "phonopy, phonon spectrum and thermal properties from given force constants (11 atoms): 2 s on 4 vCPUs (AMD EPYC).", "phonopy, phonon density of states from given force constants (11 atoms): 3 s on 4 vCPUs (AMD EPYC).", "phonopy, phonon dispersion from given force constants (11 atoms): 2 s on 4 vCPUs (AMD EPYC).", "Together these used 35 vCPU-hours."]}}